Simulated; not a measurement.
{"formula": "LaCuSnSe2S", "space_group": "Cmcm", "property": "refractive index and optical absorption", "method": {"name": "r²SCAN by independent particles, moved to HSE06's gap, without excitons, local fields, phonons or spin–orbit coupling", "program": "dft", "known_error": "In our tests on 54 crystals with direct gaps over 1.2 eV, it missed the refractive index measured below the gap by 3% on average, while Abbe numbers were about a quarter too high, and absorption near the edge was often only half the measured."}, "notes": ["r²SCAN misplaces the f levels of La, so the transitions from or to them are unreliable.", "The onsets share the error of HSE06's gap. In our tests on 80 compounds of Cu or Ag, HSE06 missed the measured gap by 0.35 eV on average, and was usually too narrow.", "Coordinates of k are in the reciprocal axes of the conventional cell.", "The remaining notes are on the crystal's structure and ground state.", "r²SCAN puts Cu's and Ag's filled d levels too high, so such a compound's gap is typically 0.6 to 1.1 eV too narrow, and can close."], "caution": "Some of these results are doubtful; see the notes after them.", "values": {"refractive_index_at_long_wavelengths": 3.1, "electronic_permittivity": 9.58, "refractive_index_at_589_nm": 3.71, "refractive_index_at_589_nm_by_polarisation": {"along a": 3.92, "along b": 3.67, "along c": 3.53}, "birefringence_at_long_wavelengths": 0.217, "birefringence_at_589_nm": 0.386, "abbe_number": null, "onset_of_direct_absorption_at_1_per_μm_eV": 2.07, "onset_above_band_gap_eV": 0.28, "onset_of_direct_absorption_at_10_per_μm_eV": 2.57, "direct_absorption_at_589_nm_per_μm": 1.3, "efficiency_of_an_ideal_solar_cell_0.5_μm_thick_by_direct_absorption_percent": 18.7}, "structure": {"cell": {"a": 4.076, "b": 13.313, "c": 10.915}, "sites": [["La", "4a", 0, 0, 0], ["Cu", "4c", 0, 0.4748, 0.25], ["Sn", "4c", 0, 0.7529, 0.25], ["Se", "8f", 0, 0.3504, 0.0823], ["S", "4c", 0, 0.0709, 0.25]], "relaxed_in": "r²SCAN", "starting_structure": "a calculated one from the Open Quantum Materials Database"}, "ground_state": {"method": "r²SCAN", "program": "dft", "energy_above_hull_meV_per_atom": 120, "magnetic_order": "none"}, "notes_on_the_results": {"notes": ["Every transition is moved up by 0.43 eV, which makes the least direct gap 1.97 eV, as in HSE06. The band gap in HSE06 is 1.80 eV, and without phonons nothing is absorbed between the two.", "The transition across r²SCAN's least direct gap, at a point near k = (0, 0.5, 0), is weak: its Kane energy 2|p|²/m is 0.35 eV, as a mean over polarisations (0.00 along a, 1.0 along b and 0.00 along c). The first transition at that point whose mean Kane energy is 1 eV or more lies 1.13 eV higher.", "Some polarisation reaches 1 per μm at 1.97 eV, and at 2.18 eV all of them do, a spread of 0.21 eV. By axis, it is first reached at 2.10 eV along a, 1.97 eV along b and 2.18 eV along c.", "Up to 9 eV, the mean ε₂, smoothed by 0.1 eV, has a peak of 16 at 3.4 eV.", "Light of 589 nm lies above the direct gap, so the index there is the real part of a complex one, which we haven't tested and which can change fast with the wavelength. The mean index rises by 0.5161 from 656 to 486 nm, for an Abbe number of 5.3, which doesn't count, since the crystal absorbs at or near those wavelengths.", "Sunlight (AM1.5G) offers 19.7 mA/cm² above the band gap of 1.80 eV, of which a film 500 nm thick on a mirror, with no reflection at its front, absorbs 13.6 by direct transitions. With only the radiative loss of a perfect absorber with that gap, a film's efficiency would be 18.7%."]}, "run_times": {"this_property": ["HSE06 single point with band energies (12 atoms, 81 k-points, bands at 8 k-points): 41 s on 16 vCPUs (AMD EPYC).", "r²SCAN single point with independent-particle optics (12 atoms, 81 k-points, 161 bands, k·p interpolation between the k-points): 2.1 min on 4 vCPUs (AMD EPYC).", "r²SCAN single point with independent-particle optics (12 atoms, 81 k-points, 1 k-point for the optics, 46 empty bands): 31 s on 4 vCPUs (AMD EPYC).", "Together these used 21 vCPU-minutes."]}}